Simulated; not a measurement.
{"property": "hyperfine couplings of a paramagnetic defect, as ESR and ENDOR would see them", "host": "wurtzite GaN", "formula": "GaN", "defect": "Mg on a site of Ga next to Mg on a site of Ga", "symbol": "Mg_Ga–Mg_Ga", "charge": -1, "spin_S": "1/2", "method": "Every coupling is calculated by DFT, and not measured, in the plane-wave PAW program VASP 6.6.1 (a patched build), with the tensors as in Szász, Hornos, Marsman and Gali (Phys. Rev. B 88, 075202). Each is under its method's name: the screened hybrid HSE06; DD-PBE0, an unscreened hybrid with a share of 1/ε∞ = 0.184 of exact exchange (with ε∞ from r²SCAN in our DFT code); the meta-GGA r²SCAN; or the GGA PBEsol. With less exact exchange a trapped carrier tends to spread further. The cell has 156 sites, on r²SCAN's lattice from our DFT code, with the Γ point alone, a cutoff of 405 eV and the PAW files Ga_d_GW, Mg_pv and N. The starting structure and the spin came from an earlier search over sites, shapes and spins, in r²SCAN and HSE06 in our DFT code. HSE06 relaxed it at that spin, aiming at forces under 0.05 eV/Å. Each method was then made self-consistent at that one structure and spin, from HSE06's orbitals. To show the one k-point's error, which is probably smaller in the hybrids, PBEsol was also run on a 2×2×2 Monkhorst–Pack mesh. The contact term includes VASP's perturbative term for the core's polarisation at N, which VASP finds with a GGA's potential in every method. It leaves out the frozen core's polarisation at Ga and Mg. The calculation is scalar-relativistic, with no spin–orbit coupling, and so has no g shift and no orbital term. It has no vibrations either. Nuclear spins, moments and abundances are from EasySpin's table, after Stone (IAEA INDC(NDS)-0658 and 0650).", "lab_check": "For nuclei other than transition-metal guests' own, the method passed its check against 73 measured couplings of 45 centres: HSE06's median error in a coupling's size was 7%, with 65 within 30%. DD-PBE0's was 7%, r²SCAN's 10% and PBEsol's 19%. HSE06's median error in 16 measured quadrupole couplings' sizes was 8%, and 58 of 71 centres had the point group of their source's model. Signs weren't checked, and many of the measured values were read from abstracts or from others' tables. Another 8 measured centres have no finished calculation.", "known_error": "In tests in HSE06 on a few centres, the largest coupling of the atom with the most spin changed by up to 7% in a cell twice as large (5 centres, in SiC, AlN, Si₃N₄ and HfO₂), by up to 3% with a higher cutoff and finer grids (9 centres), and by under 1% when relaxed further (10). In the first two of those tests, weaker couplings changed by up to 11% and 6%. All of those were at the Γ point. For five more centres in smaller cells of InGaZnO₄, In₂O₃ and ZnO, three of them at a mean-value point, the higher cutoff and finer grids changed none by over 4%. In narrower gaps the spin reaches further, and the errors are larger: for Se⁺ in Si, in PBEsol, 512 sites on a mesh changed the nearest Si's coupling by about 20%, and a weaker one by over a factor of two. Each PAW file was tested on a few small radicals or free ions, against all-electron X2C in PySCF in the same functional, with the coupling's operator by our own code. Each isotope below has VASP's error in a for the worst test with s-like spin, and for the worst with pure p or d spin, whose a comes from polarisation alone, where there was such a test. Those errors are percentages of the all-electron HSE06 value, and a positive one lies on the side away from zero. With p or d spin, much of r²SCAN's and PBEsol's difference from HSE06 in a is this error in the core's treatment, so b and the atoms' spins compare the functionals more fairly. The field gradients weren't tested in that way. Quadrupole couplings of B, Zn, Ga, Ge and In may be somewhat off. Searching 61 defects again, with three times the random moves, found a lower state at 7 of their 183 stable charges (4%).", "definitions": "Couplings are for H = S·A·I, with the state's whole spin S, and include the sign of the isotope's magnetic moment. The isotropic part a is the contact term. The axial part b is half of the dipolar principal value of largest size, so an axial tensor has a + 2b along its axis and a − b across it. At g = 2, 28.0 MHz splits a line by 1 mT. Vzz is the electric field gradient's principal value of largest size, and η is |Vxx − Vyy|/|Vzz|. In the methods other than HSE06, b and Vzz are from the principal values whose axes lie nearest to HSE06's. An atom's spin is the net spin, in electrons, of all the space that is nearer to it than to any other atom, so a vacancy's is shared among its neighbours. The parts by angular momentum are those within its PAW sphere, which misses much of a diffuse orbital and can take in some of a neighbour's. Places are in Å from the defect's middle. They and the axes are in the Cartesian frame of the primitive cell below. A small v is a vacancy.", "structure_in_HSE06": {"in_words": "One Mg lies on a 4-fold site of Ga, with 4 N at 2.00 to 2.14 Å. One Mg lies on a 4-fold site of Ga, with 4 N at 2.01 to 2.10 Å. Those two atoms are 3.21 Å apart.", "atoms_as_element_x_y_z_spin": ["Mg 0.81 -0.47 -1.31 0.02", "Mg -0.81 0.47 1.31 0.01", "N -0.85 0.49 -1.88 0.00", "N -0.75 2.38 0.69 0.00", "N -2.43 -0.54 0.69 0.00", "N 0.84 -2.41 -1.87 0.03", "N 2.51 0.47 -1.87 0.03", "N -0.73 0.42 3.36 0.07", "N 0.96 -0.55 0.83 0.72"]}, "spin_on_all_atoms_by_element": {"HSE06": {"Ga": -0.02, "Mg": 0.03, "N": 0.99}, "DD-PBE0": {"Ga": -0.02, "Mg": 0.03, "N": 0.99}, "r²SCAN": {"Ga": -0.03, "Mg": 0.02, "N": 1.0}, "PBEsol": {"Ga": 0.0, "Mg": 0.02, "N": 0.98}, "PBEsol on the mesh": {"Ga": 0.0, "Mg": 0.02, "N": 0.97}}, "isotopes": {"²⁵Mg": {"I": "5/2", "γ/2π_MHz/T": -2.608, "Q_barn": 0.199, "natural_abundance_percent": 10.0, "tests_on_radicals": {"with s-like spin": {"all_electron_a_in_HSE06_MHz": -177, "VASP's_error_percent": {"HSE06": 0, "r²SCAN": -6, "PBEsol": 0}}, "VASP's_error_in_b_in_HSE06_percent": 1}}, "⁶⁹Ga": {"I": "3/2", "γ/2π_MHz/T": 10.248, "Q_barn": 0.171, "natural_abundance_percent": 60.108, "tests_on_radicals": {"with s-like spin": {"all_electron_a_in_HSE06_MHz": 1783, "VASP's_error_percent": {"HSE06": -1, "r²SCAN": -3, "PBEsol": 0}}, "with pure p spin": {"all_electron_a_in_HSE06_MHz": -310, "VASP's_error_percent": {"HSE06": 22, "r²SCAN": 31, "PBEsol": 5}}, "VASP's_error_in_b_in_HSE06_percent": -2}}, "¹⁴N": {"I": "1", "γ/2π_MHz/T": 3.078, "Q_barn": 0.02044, "natural_abundance_percent": 99.632, "tests_on_radicals": {"with s-like spin": {"all_electron_a_in_HSE06_MHz": 127, "VASP's_error_percent": {"HSE06": 2, "r²SCAN": 13, "PBEsol": 5}}, "with pure p spin": {"all_electron_a_in_HSE06_MHz": 26.2, "VASP's_error_percent": {"HSE06": 6, "r²SCAN": 67, "PBEsol": 22}}, "VASP's_error_in_b_in_HSE06_percent": 3}}}, "about_the_shells": "No symmetry was imposed on the runs. The approximate point group has those of the crystal's operations that keep the nearby atoms within 0.07 Å (0.2 Å in a flexible network, if its bonds match), and the main spins and their couplings within 15%, in HSE06 or on a mesh if one was run. Spins and tensors are averaged over it, since the supercell and its k-point often have less symmetry than the defect. Where they split like nuclei by more than that, the group found is too low. A shell is the nuclei of one element that lie about as far from the defect's middle and whose principal values match within about 5% of the largest, by symmetry or by chance. Its values are their mean, and its place, neighbours and axis are those of one of them. Only the defect's own atoms, those with the most spin and the most strongly coupled are given, and none that lies nearly as close to the defect's image in the next cell. The values are for one frozen structure, whose spin can be gathered on fewer atoms than ESR finds. A real centre that hops or tunnels between like distortions shows their average, and one on another of the host's sites may differ.", "approximate_point_group": "Cs", "shells": [{"nucleus": "²⁵Mg", "count": 1, "role": "the defect's own", "place_Å": "0.81 -0.47 -1.31", "from_the_nearest_atom_with_the_most_spin_Å": 2.14, "neighbours": "4 N at 2.00 to 2.14 Å", "spin_on_each_atom": {"HSE06": 0.018, "DD-PBE0": 0.016, "r²SCAN": 0.012, "PBEsol": 0.011, "PBEsol on the mesh": 0.012}, "spin_in_its_sphere_in_HSE06": {"s": -0.002, "p": 0.005, "d": 0.004}, "isotropic_a_MHz": {"HSE06": 4.92, "DD-PBE0": 5.28, "r²SCAN": 4.51, "PBEsol": 2.81, "PBEsol on the mesh": 3.02}, "axial_b_MHz": {"HSE06": -1.61, "DD-PBE0": -1.47, "r²SCAN": -1.18, "PBEsol": -0.82, "PBEsol on the mesh": -0.89}, "principal_values_in_HSE06_MHz": [6.54, 6.52, 1.71], "axis_of_b_in_HSE06": "0.04 -0.03 1.00", "quadrupole_coupling_eQVzz/h_MHz": {"HSE06": 14.5, "DD-PBE0": 13.7, "r²SCAN": 12.2, "PBEsol": 9.65, "PBEsol on the mesh": 10.0}, "η_in_HSE06": 0.23}, {"nucleus": "²⁵Mg", "count": 1, "role": "the defect's own", "place_Å": "-0.81 0.47 1.31", "from_the_nearest_atom_with_the_most_spin_Å": 2.1, "neighbours": "4 N at 2.01 to 2.10 Å", "spin_on_each_atom": {"HSE06": 0.014, "DD-PBE0": 0.013, "r²SCAN": 0.01, "PBEsol": 0.01, "PBEsol on the mesh": 0.011}, "spin_in_its_sphere_in_HSE06": {"s": -0.002, "p": 0.004, "d": 0.004}, "isotropic_a_MHz": {"HSE06": 4.47, "DD-PBE0": 4.8, "r²SCAN": 4.24, "PBEsol": 2.66, "PBEsol on the mesh": 3.12}, "axial_b_MHz": {"HSE06": -1.46, "DD-PBE0": -1.34, "r²SCAN": -1.1, "PBEsol": -0.82, "PBEsol on the mesh": -0.95}, "principal_values_in_HSE06_MHz": [5.99, 5.86, 1.56], "axis_of_b_in_HSE06": "0.83 -0.48 -0.27", "quadrupole_coupling_eQVzz/h_MHz": {"HSE06": 10.8, "DD-PBE0": 10.1, "r²SCAN": 8.99, "PBEsol": 7.49, "PBEsol on the mesh": 7.9}, "η_in_HSE06": 0.56}, {"nucleus": "⁶⁹Ga", "count": 2, "place_Å": "2.50 0.45 1.39", "from_the_nearest_atom_with_the_most_spin_Å": 1.93, "neighbours": "4 N at 1.93 to 1.95 Å", "spin_on_each_atom": {"HSE06": -0.007, "DD-PBE0": -0.006, "r²SCAN": -0.007, "PBEsol": -0.001, "PBEsol on the mesh": -0.002}, "spin_in_its_sphere_in_HSE06": {"s": -0.005, "p": -0.012, "d": 0.009}, "isotropic_a_MHz": {"HSE06": -95.9, "DD-PBE0": -90.4, "r²SCAN": -88.9, "PBEsol": -60.0, "PBEsol on the mesh": -62.9}, "axial_b_MHz": {"HSE06": -1.74, "DD-PBE0": -1.84, "r²SCAN": -2.18, "PBEsol": -2.22, "PBEsol on the mesh": -2.13}, "principal_values_in_HSE06_MHz": [-99.4, -94.3, -94.1], "axis_of_b_in_HSE06": "0.42 0.91 -0.06", "quadrupole_coupling_eQVzz/h_MHz": {"HSE06": 6.61, "DD-PBE0": 6.16, "r²SCAN": 5.74, "PBEsol": 5.83, "PBEsol on the mesh": 5.62}, "η_in_HSE06": 0.67}, {"nucleus": "¹⁴N", "count": 1, "role": "the one with the most spin in HSE06", "place_Å": "0.96 -0.55 0.83", "neighbours": "2 Ga at 1.93 Å and 2 Mg at 2.10 to 2.14 Å", "spin_on_each_atom": {"HSE06": 0.717, "DD-PBE0": 0.659, "r²SCAN": 0.55, "PBEsol": 0.389, "PBEsol on the mesh": 0.423}, "spin_in_its_sphere_in_HSE06": {"s": 0.016, "p": 0.469}, "isotropic_a_MHz": {"HSE06": 19.2, "DD-PBE0": 16.7, "r²SCAN": 31.5, "PBEsol": 8.87, "PBEsol on the mesh": 9.59}, "core's_part_of_a_in_HSE06_MHz": -33.7, "axial_b_MHz": {"HSE06": 33.3, "DD-PBE0": 30.9, "r²SCAN": 26.1, "PBEsol": 17.7, "PBEsol on the mesh": 19.1}, "principal_values_in_HSE06_MHz": [85.8, -14.1, -14.0], "axis_of_b_in_HSE06": "-0.47 0.27 0.84", "quadrupole_coupling_eQVzz/h_MHz": {"HSE06": 4.74, "DD-PBE0": 4.23, "r²SCAN": 3.16, "PBEsol": 1.65, "PBEsol on the mesh": 1.92}, "η_in_HSE06": 0.44}, {"nucleus": "⁶⁹Ga", "count": 2, "place_Å": "-0.74 2.25 3.94", "from_the_nearest_atom_with_the_most_spin_Å": 4.53, "neighbours": "4 N at 1.92 to 1.97 Å", "spin_on_each_atom": {"HSE06": 0.001, "DD-PBE0": 0.001, "r²SCAN": 0.001, "PBEsol": 0.001, "PBEsol on the mesh": 0.002}, "spin_in_its_sphere_in_HSE06": {"s": -0.001, "p": 0.001, "d": 0.001}, "isotropic_a_MHz": {"HSE06": -12.1, "DD-PBE0": -13.9, "r²SCAN": -19.3, "PBEsol": -14.0, "PBEsol on the mesh": -13.7}, "axial_b_MHz": {"HSE06": 1.22, "DD-PBE0": 1.38, "r²SCAN": 1.31, "PBEsol": 1.34, "PBEsol on the mesh": 1.5}, "principal_values_in_HSE06_MHz": [-13.6, -13.1, -9.69], "axis_of_b_in_HSE06": "0.13 0.97 0.22", "quadrupole_coupling_eQVzz/h_MHz": {"HSE06": -8.45, "DD-PBE0": -8.28, "r²SCAN": -8.45, "PBEsol": -8.73, "PBEsol on the mesh": -8.48}, "η_in_HSE06": 0.53}, {"nucleus": "¹⁴N", "count": 1, "place_Å": "-0.73 0.42 3.36", "from_the_nearest_atom_with_the_most_spin_Å": 3.2, "neighbours": "3 Ga at 1.91 to 1.92 Å and 1 Mg at 2.06 Å", "spin_on_each_atom": {"HSE06": 0.068, "DD-PBE0": 0.076, "r²SCAN": 0.081, "PBEsol": 0.077, "PBEsol on the mesh": 0.079}, "spin_in_its_sphere_in_HSE06": {"s": 0.003, "p": 0.05}, "isotropic_a_MHz": {"HSE06": 5.28, "DD-PBE0": 4.83, "r²SCAN": 6.65, "PBEsol": 3.53, "PBEsol on the mesh": 3.44}, "core's_part_of_a_in_HSE06_MHz": -3.64, "axial_b_MHz": {"HSE06": 3.69, "DD-PBE0": 4.11, "r²SCAN": 4.28, "PBEsol": 3.9, "PBEsol on the mesh": 3.88}, "principal_values_in_HSE06_MHz": [12.7, 1.58, 1.58], "axis_of_b_in_HSE06": "-0.42 0.24 0.88", "quadrupole_coupling_eQVzz/h_MHz": {"HSE06": -1.41, "DD-PBE0": -1.37, "r²SCAN": -1.38, "PBEsol": -1.36, "PBEsol on the mesh": -1.37}, "η_in_HSE06": 0.22}, {"nucleus": "⁶⁹Ga", "count": 2, "place_Å": "2.45 0.44 -3.80", "from_the_nearest_atom_with_the_most_spin_Å": 4.96, "neighbours": "4 N at 1.93 to 1.96 Å", "spin_on_each_atom": {"HSE06": 0.001, "DD-PBE0": 0.002, "r²SCAN": 0.001, "PBEsol": 0.002, "PBEsol on the mesh": 0.002}, "spin_in_its_sphere_in_HSE06": {"p": 0.001, "d": 0.001}, "isotropic_a_MHz": {"DD-PBE0": -8.89, "r²SCAN": -13.2, "PBEsol": -10.4, "PBEsol on the mesh": -8.21}, "axial_b_MHz": {"HSE06": 1.44, "DD-PBE0": 1.65, "r²SCAN": 1.76, "PBEsol": 1.8, "PBEsol on the mesh": 1.71}, "principal_values_in_HSE06_MHz": [-8.7, -8.61, -4.33], "axis_of_b_in_HSE06": "0.11 0.09 0.99", "quadrupole_coupling_eQVzz/h_MHz": {"HSE06": -5.73, "DD-PBE0": -5.67, "r²SCAN": -5.72, "PBEsol": -6.27, "PBEsol on the mesh": -5.97}, "η_in_HSE06": 0.05}, {"nucleus": "⁶⁹Ga", "count": 2, "place_Å": "4.03 -0.48 -1.24", "from_the_nearest_atom_with_the_most_spin_Å": 3.7, "neighbours": "4 N at 1.91 to 1.96 Å", "spin_on_each_atom": {"HSE06": -0.001, "DD-PBE0": -0.001, "r²SCAN": -0.001, "PBEsol": -0.001, "PBEsol on the mesh": -0.001}, "spin_in_its_sphere_in_HSE06": {"p": -0.001}, "isotropic_a_MHz": {"HSE06": -7.05, "DD-PBE0": -8.56, "r²SCAN": -13.1, "PBEsol": -12.4, "PBEsol on the mesh": -12.2}, "axial_b_MHz": {"HSE06": 0.32, "DD-PBE0": 0.28, "r²SCAN": 0.27, "PBEsol": 0.23, "PBEsol on the mesh": 0.23}, "principal_values_in_HSE06_MHz": [-7.43, -7.3, -6.41], "axis_of_b_in_HSE06": "0.83 0.05 -0.56", "quadrupole_coupling_eQVzz/h_MHz": {"HSE06": -11.6, "DD-PBE0": -11.5, "r²SCAN": -11.4, "PBEsol": -11.3, "PBEsol on the mesh": -11.2}, "η_in_HSE06": 0.49}], "agreement_between_methods": {"about": "Each is against HSE06. The overlap is 1 − Σ|s − s′|/Σ(|s| + |s′|) over all atoms, and is 1 where their spins are the same. The counts and the mean are over the shells above that have a principal value of 5 MHz or more in HSE06, and the mean is of the changes' sizes, in the principal value whose axis lies nearest to that of HSE06's largest.", "DD-PBE0": {"overlap_of_the_atoms'_spins": 0.94, "shells_with_the_same_sign_of_a": "8 of 8", "same_strongest_shell": true, "mean_change_in_the_largest_principal_value_percent": 10}, "r²SCAN": {"overlap_of_the_atoms'_spins": 0.83, "shells_with_the_same_sign_of_a": "8 of 8", "same_strongest_shell": true, "mean_change_in_the_largest_principal_value_percent": 32}, "PBEsol": {"overlap_of_the_atoms'_spins": 0.67, "shells_with_the_same_sign_of_a": "8 of 8", "same_strongest_shell": true, "mean_change_in_the_largest_principal_value_percent": 39}}, "host_crystal": {"space_group": "P6_3mc", "primitive_cell_Å": ["3.1839 0.0000 0.0000", "-1.5920 2.7574 0.0000", "0.0000 0.0000 5.1846"], "supercell_matrix": [[3, -1, 1], [-2, -3, 2], [1, -2, -2]], "nearest_image_Å": 12.6}, "run_times": ["a rough start in PBEsol or PBEsol+U, an HSE06 relaxation, and the couplings in HSE06 and then in the three other methods, and in PBEsol on a mesh, in VASP (156 atoms): 6,854 s on 32 vCPUs (AMD EPYC)."]}